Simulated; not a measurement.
{"formula": "Cs2MgZnF6", "space_group": "R-3m", "property": "spin–orbit splittings at the band edges", "method": {"name": "r²SCAN with spin–orbit coupling", "program": "dft", "known_error": "In our tests on 11 semiconductors with no atom heavier than tellurium, r²SCAN's split-off energies were typically 5% under the measured ones (in Carrier and Wei, arXiv:cond-mat/0403409), while its gaps are usually too narrow, and its spin splittings have had only one test against measurement (Sakano et al., arXiv:1205.3005)."}, "notes": ["The bands, and so the gap, were made self-consistent with spin–orbit coupling, with no atom moved.", "The crystal has an inversion, which with time reversal keeps every level twofold, so no band's spins are split.", "Coordinates of k are in the reciprocal axes of the conventional cell.", "The remaining notes are on the crystal's structure and ground state.", "The gap of a halide in r²SCAN is typically 25 to 35% too narrow, by our tests."], "values": {"r²SCAN_gap_without_the_coupling_eV": 6.11, "r²SCAN_gap_with_the_coupling_eV": 6.09, "valence_top_at": "zone-boundary point k = (0.5, 0, 0.5)", "conduction_bottom_at": "Γ", "valence_spin_splitting_meV": 0, "valence_spin_splitting_coefficient_α_eV_Å": 0, "conduction_spin_splitting_meV": 0, "conduction_spin_splitting_coefficient_α_eV_Å": 0}, "structure": {"cell": {"a": 6.102, "c": 29.519}, "sites": [["Cs", "6c", 0, 0, 0.1295], ["Cs", "6c", 0, 0, 0.286], ["Mg", "6c", 0, 0, 0.4064], ["Zn", "3a", 0, 0, 0], ["Zn", "3b", 0, 0, 0.5], ["F", "18h", 0.1417, 0.8583, 0.4538], ["F", "18h", 0.1664, 0.8336, 0.6276]], "relaxed_in": "r²SCAN", "starting_structure": "a calculated one from the Alexandria database"}, "ground_state": {"method": "r²SCAN", "program": "dft", "energy_above_hull_meV_per_atom": 10, "magnetic_order": "none"}, "notes_on_the_results": {"notes": ["Without the coupling, neither edge is a threefold level that lies clear of the other bands, so no split-off energy is given."]}, "run_times": {"this_property": ["r²SCAN+SOC single point with band energies (20 atoms, 32 k-points, with a search for the band edges over many further k-points): 15 s on 16 vCPUs (Intel Xeon)."]}}